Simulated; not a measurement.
{"material": "ZrO2 with Ge on 6.25% of the cation sites, as a (001) film at +3% biaxial strain", "series": ["Fluorite oxides with 2 Ge on cation sites, in a cell of 32 formula units, as a (001) film at +3% strain: the host changes", "ZrO2 with 2 X on cation sites, in a cell of 32 formula units, as a (001) film at +3% strain: the element X changes", "ZrO2 with 2 Ge on cation sites, in a cell of 32 formula units, as a (001) film: the strain changes"], "method": "Plane-wave PAW DFT in our DFT code, with static nuclei, in a neutral periodic cell of 32 formula units, Zr30Ge2O64. Structures were searched with the learned potential PET-MAD, which also proposed the steps, and relaxed on r²SCAN+rVV10's forces at the k-point (¼, ¼, ¼). Values in r²SCAN, PBEsol and LDA are each relaxed again in that functional, on its own lattice, and HSE06's are single points on the r²SCAN+rVV10 structures. Energies, gaps and charges are taken on four k-points that include Γ, after a search for lower electronic states, which also tries spin in the main method, and in the others if the gap is narrow. A gap is between the last filled and the first empty level there, a defect's included. The smooth cutoff is centred at 570 eV, or 510 eV in HSE06. The film is a bulk cell with no surfaces, whose plane is held at this strain from the same composition's stress-free polar phase (positive is tensile). It can stretch and shear out of that plane. The polar phase's long axis is a, its polar and spacer layers alternate along b, and its polar axis is c. Space groups are those of the pure oxides. Each phase was tested for a plateau by relaxing its atoms further, towards 0.001 eV/Å, and then its cell if they moved, and any fall of over 0.5 meV per formula unit was kept. The cations are in one fixed quasi-random arrangement. Coordinations are Hoppe's effective ones, with their weighted bond lengths. The search for the tetragonal phase leans against forms in which Hf and Zr lose their eighth bond, and of two searches for a sevenfold phase, one that keeps it whole is preferred to one that half collapses. Each rival phase is clamped to the same plane, in the lowest of the orientations that fit it best. The polar phase has the film's named orientation, and is listed again in its own lowest one, which is the fair match for its rivals. Lattices are in the first one's axes. The orientations that are tried follow the pure phase's shape and symmetry, so with dopants or vacancies an untried one can lie lower. The other methods keep the main one's orientations, which needn't be their lowest, as the functionals differ in how far they favour a denser one. A phase that wasn't found may last in an orientation that fits less well. Two cells' levels are lined up by the mean electrostatic potential at their O atoms. There is no vibrational, surface or interface energy.", "known_errors": ["The checks against measurements give mean differences, for r²SCAN+rVV10 unless another method is named. Our marks were set beforehand. A value's is in brackets, and changes between compositions or stresses have to be within 50% of their size, with 80% going the right way.", "The polar phase's lattice constants, against measured ones of HfO2 with Ce, Y or Zr and of ZrO2: 0.6% off on 16 values (mark 1%). This met our marks.", "The HSE06 gap, against a film of Hf0.5Zr0.5O2: 6% too high on 1 value (mark 10%). This met our marks.", "The tetragonal phase's energy over the monoclinic's at 0 K, against the heats of that change in hot HfO2 and ZrO2: 28% too high on 2 values (mark 30%); the change is 98% off. This missed our marks.", "Whether the dopants with which one lab found a high remanent polarisation (Y, La, Sr, Ba, Nd, Sm and Er) favour polar over monoclinic HfO2, at 6.25%, more than those with a low one (Al, Ga, In, Mg, Co and Ni): 42 of 42 pairs go the right way. This met our marks. The order within either group wasn't tested.", "Which way HfO2's phases move with more Y, Sr, Ba, Mg or Ce, against experiment: 5 of 6 go the right way. This met our marks. The wrong one is Mg's.", "Other dopants weren't checked, nor the effects of vacancies or strain.", "VASP's r²SCAN+rVV10 differs by 6% on 23 energies (of 36 meV per formula unit on average).", "In undoped crystals, on 33 energies (of 47 meV per formula unit on average), the differences from the RPA are 6% for r²SCAN+rVV10, 33% for r²SCAN, 13% for PBEsol, 35% for LDA and 50% for HSE06.", "A doped cell's stress-free phases are searched twice, the second time harder. So a lower form may remain.", "Another quasi-random arrangement of the dopants changed 84 energies between phases by 24% on average, and 28 meV per formula unit at most."], "doubts": ["Some of these results are doubtful; see the notes after them."], "energy_over_the_monoclinic_phase_meV_per_formula_unit": {"antipolar orthorhombic (Pbca)": {"r²SCAN+rVV10": 116.8, "r²SCAN": 140.1, "PBEsol": 128.1, "LDA": 112.1, "HSE06": 159.4, "methods_agree_on_the_sign": "yes"}, "tetragonal (P4₂/nmc)": {"r²SCAN+rVV10": 36.5, "r²SCAN": 35.5, "HSE06": 36.2, "methods_agree_on_the_sign": "yes among these, but there is no value in PBEsol and LDA"}, "best-oriented polar": {"r²SCAN+rVV10": 56.4, "r²SCAN": 63.4, "PBEsol": 75.5, "LDA": 72.0, "HSE06": 75.4, "methods_agree_on_the_sign": "yes"}}, "lowest_of_these": {"r²SCAN+rVV10": "monoclinic", "r²SCAN": "monoclinic", "PBEsol": "monoclinic", "LDA": "monoclinic", "HSE06": "monoclinic"}, "phases": {"polar orthorhombic (Pca2₁)": {"search": "PET-MAD relaxed 1 start, of which 0 kept this phase, and r²SCAN+rVV10 refined 1.", "not_found": "In r²SCAN+rVV10 it relaxed to a structure nearer to the monoclinic phase. It ended 0.16 Å rms from the pure monoclinic phase, with 0 atoms over 0.7 Å from its sites, and 23% of the way to the Pbcn phase. That end lies at -0.4 meV per formula unit from the monoclinic phase."}, "monoclinic (P2₁/c)": {"search": "PET-MAD relaxed 18 starts, of which 18 kept this phase, and r²SCAN+rVV10 refined 2.", "r²SCAN+rVV10": {"a_b_c_A": [5.455, 5.193, 5.082], "angles_deg": [90.0, 98.9, 90.0], "volume_per_cation_site_A3": 35.56, "by_element": {"Ge": {"coordination": 5.0, "bond_A": 1.893, "bader_charge_e": 2.5}, "Zr": {"coordination": 6.4, "bond_A": 2.137, "bader_charge_e": 2.68}, "O": {"coordination": 3.2, "bond_A": 2.12, "bader_charge_e": -1.34}}, "mean_stress_in_the_plane_GPa": 4.8}, "r²SCAN": {"a_b_c_A": [5.478, 5.205, 5.097], "angles_deg": [90.0, 99.1, 90.0]}, "PBEsol": {"a_b_c_A": [5.437, 5.184, 5.077], "angles_deg": [90.0, 99.3, 90.0]}, "LDA": {"a_b_c_A": [5.385, 5.148, 5.033], "angles_deg": [90.0, 99.2, 90.0]}, "gap_eV": {"r²SCAN+rVV10": 4.08, "r²SCAN": 4.11, "PBEsol": 3.44, "LDA": 3.4, "HSE06": 5.19}}, "antipolar orthorhombic (Pbca)": {"search": "PET-MAD relaxed 25 starts, of which 25 kept this phase, and r²SCAN+rVV10 refined 4.", "r²SCAN+rVV10": {"a_b_c_A": [5.455, 5.193, 4.894], "angles_deg": [89.6, 90.9, 90.0], "volume_per_cation_site_A3": 34.65, "by_element": {"Ge": {"coordination": 4.8, "bond_A": 1.896, "bader_charge_e": 2.45}, "Zr": {"coordination": 6.6, "bond_A": 2.165, "bader_charge_e": 2.69}, "O": {"coordination": 3.2, "bond_A": 2.138, "bader_charge_e": -1.34}}, "mean_stress_in_the_plane_GPa": 10.8}, "r²SCAN": {"a_b_c_A": [5.478, 5.205, 4.912], "angles_deg": [89.6, 90.9, 90.0]}, "PBEsol": {"a_b_c_A": [5.437, 5.184, 4.885], "angles_deg": [89.7, 90.9, 90.0]}, "LDA": {"a_b_c_A": [5.385, 5.148, 4.84], "angles_deg": [89.8, 90.9, 90.0]}, "gap_eV": {"r²SCAN+rVV10": 3.72, "r²SCAN": 3.76, "PBEsol": 3.12, "LDA": 3.08, "HSE06": 4.86}}, "tetragonal (P4₂/nmc)": {"search": "PET-MAD relaxed 17 starts, of which 17 kept this phase, and r²SCAN+rVV10 refined 1.", "r²SCAN+rVV10": {"a_b_c_A": [5.455, 5.193, 5.07], "angles_deg": [90.7, 81.5, 90.0], "volume_per_cation_site_A3": 35.51, "by_element": {"Ge": {"coordination": 4.9, "bond_A": 1.873, "bader_charge_e": 2.5}, "Zr": {"coordination": 6.2, "bond_A": 2.131, "bader_charge_e": 2.68}, "O": {"coordination": 3.0, "bond_A": 2.108, "bader_charge_e": -1.33}}, "mean_stress_in_the_plane_GPa": 4.1, "rms_shift_from_the_pure_phase_A": 0.4, "share_of_Hf_and_Zr_with_eight_bonds_of_those_that_vacancies_allow": 0.0}, "r²SCAN": {"a_b_c_A": [5.478, 5.205, 5.087], "angles_deg": [90.7, 81.3, 90.0]}, "gap_eV": {"r²SCAN+rVV10": 4.49, "r²SCAN": 4.48, "HSE06": 5.61}}, "best-oriented polar": {"search": "PET-MAD relaxed 18 starts, of which 18 kept this phase, and r²SCAN+rVV10 refined 1.", "r²SCAN+rVV10": {"a_b_c_A": [5.455, 5.193, 4.957], "angles_deg": [90.7, 89.9, 90.0], "volume_per_cation_site_A3": 35.1, "by_element": {"Ge": {"coordination": 5.5, "bond_A": 1.915, "bader_charge_e": 2.52}, "Zr": {"coordination": 6.1, "bond_A": 2.132, "bader_charge_e": 2.69}, "O": {"coordination": 3.0, "bond_A": 2.113, "bader_charge_e": -1.34}}, "mean_stress_in_the_plane_GPa": 6.8}, "r²SCAN": {"a_b_c_A": [5.478, 5.205, 4.98], "angles_deg": [90.6, 89.9, 90.0]}, "PBEsol": {"a_b_c_A": [5.437, 5.184, 4.946], "angles_deg": [90.7, 90.0, 90.0]}, "LDA": {"a_b_c_A": [5.385, 5.148, 4.9], "angles_deg": [90.8, 90.0, 90.0]}, "gap_eV": {"r²SCAN+rVV10": 4.37, "r²SCAN": 4.44, "PBEsol": 3.75, "LDA": 3.72, "HSE06": 5.5}}, "non-polar orthorhombic (Pbcn)": {"not_found": "It wasn't found without stress, so it wasn't tried as a film."}}, "r²SCAN+rVV10_structure_of_the_polar_start's_end": {"cell_A": [[10.909, 0.0, 0.0], [0.0, 10.387, 0.0], [1.572, -0.132, 10.038]], "fractional_positions": {"Ge": "0.0351 0.9802 0.0103; 0.2149 0.5219 0.2705", "Zr": "0.0194 0.9773 0.5282; 0.9821 0.2200 0.2471; 0.9813 0.2270 0.7534; 0.0208 0.4747 0.0287; 0.0153 0.4774 0.5282; 0.9804 0.7305 0.2500; 0.9836 0.7333 0.7592; 0.2291 0.0273 0.2521; 0.2346 0.0246 0.7525; 0.2678 0.2820 0.0336; 0.2686 0.2750 0.5273; 0.2305 0.5247 0.7525; 0.2695 0.7715 0.0308; 0.2664 0.7687 0.5216; 0.5163 0.9840 0.0264; 0.5173 0.9779 0.5282; 0.4874 0.2280 0.2582; 0.4802 0.2333 0.7552; 0.5155 0.4907 0.0291; 0.5200 0.4808 0.5283; 0.4834 0.7279 0.2506; 0.4799 0.7324 0.7524; 0.7344 0.0113 0.2516; 0.7299 0.0212 0.7524; 0.7625 0.2741 0.0225; 0.7697 0.2687 0.5255; 0.7337 0.5180 0.2543; 0.7327 0.5241 0.7525; 0.7666 0.7742 0.0302; 0.7700 0.7696 0.5284", "O": "0.1451 0.1310 0.1137; 0.0579 0.0948 0.3633; 0.1400 0.1290 0.6194; 0.0553 0.0895 0.8646; 0.1047 0.3708 0.1670; 0.1946 0.4125 0.4161; 0.1099 0.3730 0.6613; 0.1920 0.4072 0.9174; 0.1561 0.6228 0.1306; 0.0593 0.5887 0.3592; 0.1384 0.6290 0.6173; 0.0601 0.5996 0.8668; 0.0938 0.8791 0.1502; 0.1898 0.9024 0.4139; 0.1116 0.8731 0.6635; 0.1907 0.9133 0.9216; 0.3940 0.1375 0.1166; 0.3076 0.1581 0.3618; 0.3902 0.1252 0.6154; 0.3066 0.1627 0.8618; 0.3399 0.4181 0.1683; 0.4420 0.3445 0.4221; 0.3602 0.3809 0.6667; 0.4422 0.3488 0.9267; 0.4126 0.6521 0.0927; 0.3031 0.6482 0.3453; 0.3888 0.6245 0.6125; 0.3074 0.6600 0.8594; 0.3544 0.8889 0.1627; 0.4378 0.8421 0.4183; 0.3584 0.8790 0.6613; 0.4379 0.8559 0.9132; 0.6471 0.1279 0.1174; 0.5568 0.0902 0.3602; 0.6394 0.1276 0.6147; 0.5588 0.1010 0.8623; 0.6028 0.3741 0.1633; 0.6911 0.4011 0.4185; 0.6105 0.3744 0.6661; 0.6931 0.4118 0.9205; 0.6470 0.6271 0.1187; 0.5588 0.5932 0.3604; 0.6411 0.6283 0.6140; 0.5599 0.5985 0.8572; 0.6029 0.8750 0.1621; 0.6901 0.9036 0.4235; 0.6088 0.8738 0.6667; 0.6911 0.9089 0.9204; 0.9099 0.0838 0.1125; 0.8076 0.1532 0.3541; 0.8897 0.1211 0.6140; 0.8079 0.1576 0.8586; 0.8558 0.3645 0.1641; 0.9433 0.3393 0.4190; 0.8597 0.3768 0.6653; 0.9423 0.3440 0.9189; 0.8956 0.6131 0.1181; 0.8120 0.6461 0.3677; 0.8915 0.6231 0.6195; 0.8121 0.6600 0.8624; 0.8373 0.8499 0.1881; 0.9425 0.8420 0.4214; 0.8612 0.8775 0.6683; 0.9469 0.8538 0.9355"}}, "notes_on_the_results": {"doubts": ["The cell that is listed as tetragonal is so only on average. It has distorted with the cell's own period, and only 0% of the Hf and Zr that could have eight bonds keep them. An undistorted tetragonal phase would lie higher.", "In PBEsol, the tetragonal phase distorted past our own limits for counting it as that phase. It ended 0.42 Å rms from the pure tetragonal phase, with 7 atoms over 0.7 Å from its sites, and 26% of the way to the antipolar phase.", "In LDA, the tetragonal phase distorted past our own limits for counting it as that phase. It ended 0.42 Å rms from the pure tetragonal phase, with 7 atoms over 0.7 Å from its sites, and 27% of the way to the antipolar phase."]}, "run_times": ["one phase's search with PET-MAD, and its r²SCAN+rVV10 relaxations in our DFT code, 5 runs (96 atoms): 198 to 346 s each on 4 vCPUs (AMD EPYC).", "one phase's search with PET-MAD, and its r²SCAN+rVV10 relaxations in our DFT code, 5 runs (96 atoms): 180 to 361 s each on 8 vCPUs (AMD EPYC).", "tighter r²SCAN+rVV10 relaxations of the phases in our DFT code, 5 runs (96 atoms): 55 to 152 s each on 8 vCPUs (AMD EPYC, Intel Xeon).", "one phase's r²SCAN+rVV10 relaxations in our DFT code as a clamped film, with starts and steps from PET-MAD, 5 runs (96 atoms): 199 to 431 s each on 8 vCPUs (AMD EPYC, Intel Xeon).", "r²SCAN+rVV10 single points in our DFT code, with a search for lower electronic states and Bader charges (96 atoms): 614 s on 8 vCPUs (Intel Xeon).", "the phases, bands and saddle relaxed again in r²SCAN, in our DFT code, with steps from PET-MAD (96 atoms): 621 s on 8 vCPUs (Intel Xeon).", "tighter r²SCAN relaxations of the phases in our DFT code (96 atoms): 455 s on 8 vCPUs (Intel Xeon).", "r²SCAN single points in our DFT code, with a search for lower electronic states (96 atoms): 278 s on 8 vCPUs (Intel Xeon).", "the phases, bands and saddle relaxed again in PBEsol, in our DFT code, with steps from PET-MAD (96 atoms): 454 s on 8 vCPUs (Intel Xeon).", "tighter PBEsol relaxations of the phases in our DFT code (96 atoms): 126 s on 8 vCPUs (Intel Xeon).", "PBEsol single points in our DFT code, with a search for lower electronic states (96 atoms): 47 s on 8 vCPUs (Intel Xeon).", "the phases, bands and saddle relaxed again in LDA, in our DFT code, with steps from PET-MAD (96 atoms): 521 s on 8 vCPUs (AMD EPYC).", "tighter LDA relaxations of the phases in our DFT code (96 atoms): 85 s on 8 vCPUs (AMD EPYC).", "LDA single points in our DFT code, with a search for lower electronic states (96 atoms): 47 s on 8 vCPUs (Intel Xeon).", "HSE06 single points in our DFT code, with a search for lower electronic states (96 atoms): 2,327 s on 16 vCPUs (Intel Xeon)."]}